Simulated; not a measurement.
{"formula": "Ca8Au2Zn", "space_group": "Cm", "property": "orbital make-up of the electronic states", "method": {"name": "r²SCAN, with Löwdin's projections of the states", "program": "our DFT code", "known_error": "In our tests on 61 crystals, our DFT code and VASP agreed within 0.05 eV on a centre and 1 point on a share nine times in ten, but another choice of orbitals often changes a share by 10 to 60% of itself, and typically moves a centre by 0.1 eV, or by 0.3 for an early metal's d and 0.7 for a metal's p."}, "notes": ["Our DFT code projects the states on free atoms' orbitals, made orthogonal by Löwdin's method, and our own script averages over energy, so counts and shares are approximate.", "A shell's centre is the mean energy of the middle 80% of its filled states, over all its element's atoms, and its marks are the means around their 10% and 90% points. Its count includes its share of the bonds, so a formally empty shell has one too.", "In our tests against measurement (in arXiv:1505.05245 and arXiv:2007.11150), r²SCAN put the d states of Zn and Cd 1.6 to 3.2 eV too high.", "Energies are from the Fermi level, and states are counted down to −12 eV, or −17 for Zn 3d. A shell may have gaps between its marks, so its centre is a mean and needn't be a level. Weight in a distant band can pull a mark far out, and the centre too.", "Densities of states are of both spins, and are converged to about 5%, except beside narrow peaks and in dips. Those at the Fermi level are averaged over about 0.1 eV, so beside a steep edge they take in its tail.", "The empty d shell of Ca is projected on for the shares, and not for the counts.", "The d shell of Ca is wide enough to take in part of the neighbours' states, so its weight at the Fermi level can be too high.", "These states are calculated without spin–orbit coupling, which would split Au 5d."], "caution": "Some of these results are doubtful; see the notes after them.", "values": {"filled_shells": {"Au 5d": {"electrons_per_atom": 9.8, "centre_eV": -4.9, "lower_mark_eV": -5.0, "upper_mark_eV": -4.7}, "Zn 3d": {"electrons_per_atom": 10.0, "centre_eV": -7.09, "lower_mark_eV": -7.1, "upper_mark_eV": -7.0}}, "states_at_the_fermi_level_per_eV_per_atom": 0.68, "mean_states_per_eV_per_atom_in_ranges_from_the_fermi_level": {"−1.5 to 0 eV": 0.53, "−0.3 to 0 eV": 0.75, "0 to 0.3 eV": 0.69, "0 to 1.5 eV": 1.05}, "shares_at_the_fermi_level_percent": {"Ca 3d": 59, "Au 5d": 1, "the rest": 40}, "states_at_the_fermi_level_per_eV_per_atom_of_its_element": {"Ca 3d": 0.56, "Au 5d": 0.032, "Zn 3d": 0.003}}, "structure": {"cell": {"a": 9.222, "b": 13.401, "c": 6.006, "beta": 105.44}, "sites": [["Ca", "2a", 0, 0, 0], ["Ca", "2a", 0.2636, 0, 0.6179], ["Ca", "4b", 0.1291, 0.2683, 0.8059], ["Ca", "4b", 0.3296, 0.369, 0.3932], ["Ca", "4b", 0.4314, 0.1316, 0.2087], ["Au", "4b", 0.1325, 0.1853, 0.3109], ["Zn", "2a", 0.6319, 0, 0.9323]], "relaxed_in": "r²SCAN", "starting_structure": "a calculated one from the Alexandria database"}, "ground_state": {"method": "r²SCAN", "program": "our DFT code", "energy_above_hull_meV_per_atom": 68, "magnetic_order": "none"}, "notes_on_the_results": {"notes": ["Within 1.5 eV of the Fermi level the density of states, per eV and atom and averaged over about 0.1 eV, is highest (1.45) at +1.15 eV. Within 1.5 eV of the Fermi level it is lowest (0.31) at −1.40 eV.", "The rest of the states lies in shells that aren't named, such as most elements' outer s, or in no orbital, as between the atoms. At the Fermi level it is so large that the named shells are a poor description. Most metals' empty p shells aren't projected on, so their neighbours' counts and shares take in part of that weight."]}, "run_times": {"this_property": ["Our DFT code, r²SCAN single point with density of states, 2 runs (11 atoms, 150 k-points, 972-point k-mesh for the density of states): 67 to 89 s each on 16 vCPUs (AMD EPYC).", "Of these, the runs added for the analysis of the shells (methods run: r²SCAN) used 18 vCPU-minutes.", "Of these, the runs added for the analysis of the Fermi level (methods run: r²SCAN) used 24 vCPU-minutes.", "A calculation may also rest on runs that weren't added for it."]}}